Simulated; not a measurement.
{"fragment": "Al(CH3)3", "formula": "AlC3H9", "covered_by": "acac*, 5 in the cell, or 2.5 a nm²", "abbreviations": {"acac": "acetylacetonate, C5H7O2"}, "face": "Al₃Sc(111)", "about": "Part of a network of reactions for the thermal atomic layer deposition of Al3Sc on itself. The slab was cut from the crystal at rev-vdW-DF2's lattice (a = 4.094 Å), and is 7.3 Å thick, with its lowest 50% of atoms held and Al and Sc outermost. In rev-vdW-DF2 it had the lowest surface energy of 9 endings of 5 low-index faces that aren't polar, each in its smallest cell, at chemical potentials midway between those of the film's equilibria with its two neighbouring solids. In rev-vdW-DF2's tests of this slab with Cl, CO and an adatom, a finer k-mesh than the energies' moved an energy of adsorption by up to 0.03 eV (2.3%), a wider cell (where the site was the same) by 0.04 eV (2.8%), and more held layers by 0.11 eV (7.6%), where the percentages are of those energies' mean size.", "method": "Plane-wave PAW DFT in our DFT code. rev-vdW-DF2 made the structures and vibrations, from starts that learned potentials proposed, and r²SCAN+rVV10, optB88-vdW and RPBE are single points on those structures. optB88-vdW is close kin to rev-vdW-DF2, so their agreement shows little. RPBE has no dispersion, so it binds large fragments too weakly, to the slab and to each other. A star marks what is adsorbed. Energies are electronic, with no zero-point energy unless they say so. PET-MAD ran with D3 dispersion. The slab is Al84Sc28, with its lowest 56 atoms held, in a cell of 2.03 nm² by 27.5 Å, with a dipole correction. Its k-mesh is 2×2 shifted for structures and 2×2 shifted for energies, which are extrapolated from a Gaussian smearing of 0.2 eV. Each energy had a search for lower electronic states. rev-vdW-DF2's also tested for a magnet, and the other methods have spin only where it found one. In a bond or a structure the slab's atoms are marked (s) and the layer's (l), and z is from the slab's highest atom under the layer alone. Atoms count as bonded within 1.22 times the sum of their covalent radii plus 0.1 Å, and hollows of different stacking aren't told apart. Wavenumbers are with the slab held still, so by the reduced mass the stretch of a bond to one of its atoms is too low, by up to about half where that atom is much the lighter. The layer is held still too, so the stretch of a heavy atom's bond to one of its light atoms can be several times too low. The layer's copies are spectators, and whatever the equation names is added to them. Every structure has that same count, which stay whole on the slab but are arranged anew, and its energy is taken against the layer alone, as its own search arranged it, which needn't be the lowest way. What is added can squeeze the spectators into the rest of a small cell, which can cost more than on a wide face at this coverage. Only a metal atom that is added, bare or in a complex, may bond to spectators, and not if one of its ligands is their like. Any other bond to one counts as another species, and so as another step. Whether such a layer would form, or last at a process's temperature, isn't tested here.", "the_layer_alone_in_rev-vdW-DF2": {"copies_by_their_bonds": {"C to 1 Al; O to 1 Al and 1 Sc (×2)": 3, "C to 1 Al; O to 1 Al and 1 Sc; O to 2 Al and 1 Sc": 1, "O to 1 Al and 1 Sc; O to 1 Sc": 1}}, "known_errors": ["Against 9 binding energies of H, O and small molecules on Ru, Rh and Ir, derived from measurements, the mean absolute error was 0.33 eV (29% of the mean size) in rev-vdW-DF2, 0.49 (43%) in r²SCAN+rVV10, 0.33 (29%) in optB88-vdW and 0.29 (25%) in RPBE. In rev-vdW-DF2, all of them were too strong. RPBE's error is mostly that of NH₃ and two alkanes, which it binds too weakly or not at all. In rev-vdW-DF2, 7 differences between them of over 0.2 eV (0.61 on average) were 25% off, and 100% had the right sign. So rev-vdW-DF2 missed our pass mark (0.2 eV and 25%, with differences under 50% off and 85% right in sign). Trends between faces are barely tested. No measured case had a halogen, a precursor or a large ligand, or was on Mo or a compound.", "In all 26 whole reactions that were checked against tabulated enthalpies (of metal halides, carbonyls and RuO₄), all four methods put the way from the gaseous precursor to the film too far uphill, by a mean 1.6 to 1.9 eV a molecule (47% to 57% of the mean size). Their spread doesn't show this error, and how it's shared among the steps is unknown.", "That check is of clean faces. Among spectators only two values were checked, water's binding among O on Ru and CO's barrier to burning among O on Rh (with 0.44 of a layer, against the measured 0.5), and the mean absolute error was 0.18 eV (20% of the mean size) in rev-vdW-DF2, 0.33 (37%) in r²SCAN+rVV10, 0.18 (21%) in optB88-vdW and 0.27 (30%) in RPBE. These are too few for a pass.", "A lower arrangement may exist. A fragment that is no step's reactant has seldom had such a start.", "Of 161 random states and tops on covered faces, a search twice as long from another seed found one lower by over 0.1 eV for 29 (18%), by 1.12 eV at most, and only a higher one for 25. It found one for 1 of the 2 that had none.", "In 14 random cases with no spin in the narrower cells, VASP's r²SCAN+rVV10 gave the saddles' heights over their two ends within 0.008 eV of this program's on average (1.0% of their mean size), and 0.04 eV at worst."], "search": "The learned potential PET-MAD relaxed 56 starts, and then 64 changes to the lowest. The starts brought the free molecule down onto the layer or into a hole in it, or took its poses from the clean face, so a lower form may lie behind a barrier. Some were set aside, as a spectator broke up (1 start). Another learned potential relaxed the lowest again. DFT relaxed 5 of the proposed structures.", "reaction": "Al(CH3)3(g) → Al(CH3)3*", "its_energy_eV": {"covered": {"rev-vdW-DF2": -0.89, "r²SCAN+rVV10": -0.9, "optB88-vdW": -0.97, "RPBE": 0.35, "range": "1.32 eV, 170% of their mean size (0.08 eV without RPBE)", "signs": "differ, but only by RPBE's"}, "clean": {"rev-vdW-DF2": -1.07, "r²SCAN+rVV10": -1.15, "optB88-vdW": -1.11, "RPBE": -0.2}}, "rise_from_the_clean_face_eV": {"rev-vdW-DF2": 0.18, "r²SCAN+rVV10": 0.26, "optB88-vdW": 0.14, "RPBE": 0.55, "range": "0.41 eV, 145% of their mean size (0.12 eV without RPBE)", "signs": "agree"}, "entrance": "PET-MAD pressed the molecule through the layer onto the slab and lifted it off in several ways, and DFT relaxed only the highest point of the lowest one or two, with the height of its centre held and springs that keep its bonds from stretching far, which can raise it. A point whose layer then moved by over 0.8 Å is passed over, so the easiest way in may be lower. It lay 5.9 Å from the slab, and at -0.15 eV against the free molecule in rev-vdW-DF2. So no clear barrier over the gas was seen, but the potential may hide one further in. The layer moved by up to 0.7 Å in that relaxation, so a point further in may lie higher.", "in_rev-vdW-DF2": {"bonded": "Al to 1 Al and 1 Sc; C to 1 Sc", "bonded_on_the_clean_face": "Al to 2 Al and 1 Sc; C to 1 Sc; H to 1 Sc", "bonds_to_the_slab_Å": {"Al1–Al(s)": [2.82], "Al1–Sc(s)": [3.07], "C10–Sc(s)": [2.71]}, "own_bonds_Å": {"Al1–C2": 2.01, "Al1–C6": 2.0, "Al1–C10": 2.04}, "bader_charge_e": -0.35, "bader_charges_e": {"Al1": 2.0, "C2": -0.66, "C6": -0.67, "C10": -0.75}, "work_function_eV": {"the_layer_alone": 3.25, "with_it": 3.19}, "moment_of_the_cell_μB": 0.46, "wavenumbers_cm-1": "73 83 96 120 136 142 167 181 199 202 223 245 489 539 554 577 594 607 656 691 720 1136 1142 1199 1353 1390 1394 1398 1406 1410 2782 2886 2898 2914 2967 2975 2982 3002 3011", "to_the_nearest_spectators_Å": ["H7–H(l) 2.10", "H5–H(l) 2.30", "H4–H(l) 2.43"], "structure_Å": "Al1 0.00 0.00 2.28; C2 -1.50 -0.98 3.20; H3 -1.69 -0.54 4.19; H4 -2.45 -1.01 2.64; H5 -1.19 -2.03 3.36; C6 1.69 -0.62 3.14; H7 1.85 -1.70 2.97; H8 1.58 -0.48 4.23; H9 2.60 -0.09 2.82; C10 -0.08 2.03 2.45; H11 -0.75 2.12 3.33; H12 0.92 2.36 2.76; H13 -0.48 2.82 1.77; Sc(s) -0.21 1.73 -0.24; Al(s) -0.76 -1.09 -0.20; H(l) 3.91 -1.86 3.36; H(l) -0.66 -4.25 3.62; H(l) -3.71 -3.08 2.56"}, "notes": ["Some of the clean face's values are from a cell of another width."], "run_times": ["a search for a fragment's layers with the learned potential PET-MAD (252 atoms): 11,792 s on 16 vCPUs (AMD EPYC).", "anneals by molecular dynamics, and relaxations with a learned potential, and not DFT (182 atoms): 120 s on one shared H100.", "relaxations with a learned potential, and not DFT, 2 runs (182 to 195 atoms): 3 s each on one shared H100.", "rev-vdW-DF2 relaxation of a slab in our DFT code, 10 runs (182 to 195 atoms): 227 to 1,580 s each on 16 vCPUs (AMD EPYC, Intel Xeon).", "rev-vdW-DF2 single point on a slab in our DFT code, with a search for lower electronic states, 6 runs (182 to 195 atoms): 51 to 1,208 s each on 16 vCPUs (AMD EPYC, Intel Xeon).", "a search for a fragment's poses with the learned potential PET-MAD (125 atoms): 1,780 s on 16 vCPUs (AMD EPYC).", "a search for a fragment's poses among spectators with the learned potential PET-MAD (195 atoms): 2,228 s on 16 vCPUs (AMD EPYC).", "r²SCAN+rVV10 single point on a slab in our DFT code, with a search for lower electronic states, 4 runs (182 to 195 atoms): 183 to 587 s each on 16 vCPUs (AMD EPYC).", "optB88-vdW single point on a slab in our DFT code, with a search for lower electronic states, 4 runs (182 to 195 atoms): 79 to 411 s each on 16 vCPUs (AMD EPYC, Intel Xeon).", "RPBE single point on a slab in our DFT code, with a search for lower electronic states, 4 runs (182 to 195 atoms): 38 to 652 s each on 16 vCPUs (AMD EPYC, Intel Xeon).", "rev-vdW-DF2 force constants of an adsorbate by finite differences in our DFT code, 3 runs (195 atoms): 1,443 to 2,555 s each on 16 vCPUs (Intel Xeon).", "rev-vdW-DF2 relaxation with a molecule's height held in our DFT code, with the learned potential PET-MAD choosing the steps, 2 runs (195 atoms): 271 to 771 s each on 16 vCPUs (AMD EPYC, Intel Xeon)."]}